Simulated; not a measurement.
{"formula": "LaRhCuZn", "space_group": "R3m", "property": "electric field gradients and quadrupole couplings", "method": {"name": "r²SCAN", "program": "dft", "known_error": "In our tests on 74 crystals, 83 quadrupole couplings of various elements lay typically 10% from the measured ones, and within 25% four times in five, though small ones can be far off."}, "notes": ["The gradients are for atoms at rest. Vzz is the tensor's principal value of largest size. A coupling is the size of eQVzz/h, for the isotope's tabulated quadrupole moment Q (Stone, IAEA, INDC(NDS)-0833, 2021)."], "caution": "Some of these results are doubtful; see the notes after them.", "values": {"sites": {"La": {"Vzz_1e21_V_per_m2": -10.6, "asymmetry": 0.0, "isotope": "139La", "quadrupole_coupling_size_MHz": 52.8, "highest_NQR_line_MHz": 11.3}, "Rh": {"Vzz_1e21_V_per_m2": 8.69, "asymmetry": 0.0}, "Cu": {"Vzz_1e21_V_per_m2": 5.91, "asymmetry": 0.0, "Vzz_axis": "along c", "isotope": "63Cu", "quadrupole_coupling_size_MHz": 31.4, "highest_NQR_line_MHz": 15.7}, "Zn": {"Vzz_1e21_V_per_m2": 8.22, "asymmetry": 0.0, "isotope": "67Zn", "quadrupole_coupling_size_MHz": 24.2, "highest_NQR_line_MHz": 7.27}}}, "structure": {"cell": {"a": 4.298, "c": 14.669}, "sites": [["La", "3a", 0, 0, 0], ["Rh", "3a", 0, 0, 0.2046], ["Cu", "3a", 0, 0, 0.8025], ["Zn", "3a", 0, 0, 0.5064]], "relaxed_in": "r²SCAN", "starting_structure": "a calculated one from the Alexandria database"}, "ground_state": {"method": "r²SCAN", "program": "dft", "energy_above_hull_meV_per_atom": 66, "magnetic_order": "none"}, "notes_on_the_results": {"notes": ["By Löwdin's projections, Cu's d orbitals hold 9.75 electrons, and dxy + dx²−y² − (dxz + dyz)/2 − dz² is −0.01, with z along the axis of Vzz. These counts move charge from anions to cations, so they compare only between sites with like neighbours, and to about 0.03 electron. A positive imbalance makes Vzz more positive, but uneven p orbitals, which aren't counted, often outweigh it.", "At La, Rh and Zn, a coarser mesh of k-points may change the gradient by up to a quarter, or by 0.04 × 10²¹ V/m² where it is small."]}, "run_times": {"this_property": ["r²SCAN single point with electric field gradients (4 atoms, 16,000 k-points): 49 s on 16 vCPUs (AMD EPYC).", "r²SCAN single point with electric field gradients (4 atoms, 5,400 k-points): 64 s on 4 vCPUs (AMD EPYC).", "r²SCAN single point (4 atoms, 3,125 k-points): 57 s on 4 vCPUs (AMD EPYC).", "Together these used 21 vCPU-minutes."]}}